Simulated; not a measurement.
{"formula": "SnS2", "space_group": "P-3m1", "property": "one free layer's structure and bands, and the energy to peel it off the crystal", "method": {"name": "r²SCAN+rVV10, with HSE06 for the gap that is marked so", "program": "dft", "known_error": "In our tests its exfoliation energies lay within the wide scatter of measurements for three crystals and 35% under the one measurement for a fourth, the gaps of 11 monolayers were on average a fifth narrower than tunnelling spectra give on a substrate (which itself narrows them), and the ionisation energies of three dichalcogenides were within 0.15 eV of the usual values on a substrate, so that with the narrow gaps their affinities came out 0.4 to 0.6 eV too large, while wide-gap BN's ionisation energy was 1.5 eV too small. Those tests were all without HSE06."}, "notes": ["The layer's other figures leave out spin–orbit coupling.", "The shortest contact between the crystal's layers is S–S.", "The layer was relaxed with about 14 Å of vacuum between its images, keeping its symmetry, and wasn't tested for distortions or unstable vibrations. Its cell is converged to about 0.3% by its stress, with any steps made between relaxations in fixed cells.", "The space group and the ground state are the bulk crystal's, as are the sizes of the errors in the later notes, though their warnings about the method hold for the layer too.", "The remaining notes are on the crystal's structure and ground state.", "The gap in r²SCAN+rVV10 is typically 20 to 30% too narrow, by our tests."], "caution": "Some of these results are doubtful; see the notes after them.", "structure": {"free_layer": {"layer_group_in_its_standard_setting": "p-3m1", "cell": {"a": 3.655, "b": 3.655, "gamma": 120.0}, "columns": ["element", "x", "y", "height_Å"], "atoms": [["Sn", 0.0, 0.0, 0.0], ["S", 0.3333, 0.6667, -1.466], ["S", 0.6667, 0.3333, 1.466]], "relaxed_in": "r²SCAN+rVV10"}, "bulk_crystal": {"cell": {"a": 3.661, "c": 5.965}, "sites": [["Sn", "1a", 0, 0, 0], ["S", "2d", "1/3", "2/3", 0.2455]], "relaxed_in": "r²SCAN+rVV10", "starting_structure": "a measured one from the Crystallography Open Database"}}, "values": {"exfoliation_energy_meV_per_Å2": 15.9, "exfoliation_energy_meV_per_atom": 61, "layer_band_gap_eV": 1.95, "layer_gap_is_direct": false, "layer_least_direct_gap_eV": 2.21, "layer_valence_top_at": "a point 0.3 of the way from Γ to M", "layer_conduction_bottom_at": "M", "layer_band_gap_hse06_eV": 2.46, "layer_band_gap_with_spin_orbit_eV": 1.95, "layer_ionisation_energy_eV": 7.11, "layer_electron_affinity_eV": 5.16, "layer_magnetic_order": "none", "layer_thickness_between_outermost_nuclei_Å": 2.93, "layer_strain_when_freed_percent": -0.2, "layer_spacing_in_the_crystal_Å": 5.97, "shortest_contact_between_layers_Å": 3.7}, "ground_state": {"method": "r²SCAN+rVV10", "program": "dft", "energy_above_hull_meV_per_atom": 0, "magnetic_order": "none"}, "notes_on_the_results": {"notes": ["Where the edges lie is less sure than the gap, since other valleys may come close.", "In HSE06, by the DFT code, at the same positions and without spin–orbit coupling, the layer's gap is 2.46 eV, indirect by 0.28 eV. The crystal's gap in HSE06 is 2.32 eV.", "In the DFT code's r²SCAN+rVV10, the layer's gap is 1.95 eV with spin–orbit coupling and 1.95 eV without."]}, "run_times": {"this_property": ["r²SCAN+rVV10 single point, 7 runs (3 atoms): from 3 s to 9 s (both of those: 245 k-points) on 4 vCPUs, summing to 30 s.", "r²SCAN+rVV10 relaxation in a fixed cell, 3 runs (3 atoms, 49 k-points, cell with vacuum): from 5 s (2 steps) to 12 s (3 steps) on 4 vCPUs, summing to 27 s.", "r²SCAN+rVV10 single point with band energies, 4 runs (3 atoms, 49 k-points, cell with vacuum): from 4 s (bands at 40 k-points) to 6 s (bands at 21 k-points) on 4 vCPUs, summing to 19 s.", "HSE06 single point with band energies, 2 runs (3 atoms): 15 s (98 k-points, bands at 2 k-points, cell with vacuum) and 15 s (196 k-points, bands at 3 k-points) on 16 vCPUs (AMD EPYC).", "r²SCAN+rVV10+SOC single point with band energies (3 atoms, 36 k-points, bands at 10 k-points, cell with vacuum): 13 s on 4 vCPUs (AMD EPYC).", "Together these used 14 vCPU-minutes."]}}